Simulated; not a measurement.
{"formula": "Ba2RuO5(OH)", "space_group": "Cm", "property": "magnetic ground state among collinear orders", "method": {"name": "r²SCAN", "program": "dft", "known_error": "On insulators without a U in our tests, it told rightly whether a magnet has a net moment or is an antiferromagnet in 124 of 135, missed measured ordered moments by 0.4 μB on average, and gave an order to 9 of 22 that really have none. Its competing phases and elements may have used any of our builds. Put on one zero, their energies agreed within 0.13 meV per atom in nine of ten, but about one magnetic run in fifty ended in another state."}, "notes": ["The moments are spins alone, and a site's is that within a sphere whose radius is about 0.4 of its atom's shortest bond. That holds only a third to three quarters of a 4d or 5d ion's spin.", "A label such as O1 counts that element's sites, in the structure's order."], "caution": "Some of these results are doubtful; see the notes after them.", "values": {"magnetic_order": "antiferromagnetic", "kind_of_order_is_decided_in_this_method": true, "net_moment_μB_per_formula_unit": 0.0, "site_moments_μB": {"Ru": [0.42, -0.42], "O1": [0.11, -0.11], "O2": [0.05, -0.05], "O5": [0.12, -0.12]}, "list_of_orders": [{"order": "the ground state's order (spins opposed in all of the Ru–Ru pairs at 5.48 Å, all at 5.82 Å and half at 6.00 Å)", "energy_meV_per_magnetic_atom": -6.4}, {"order": "spins opposed in none of the Ru–Ru pairs at 5.48 Å, all at 5.82 Å and half at 6.00 Å", "energy_meV_per_magnetic_atom": -5.2}, {"order": "spins opposed in none of the Ru–Ru pairs at 5.48 Å, none at 5.82 Å and all at 6.00 Å", "energy_meV_per_magnetic_atom": -1.1}, {"order": "spins opposed in all of the Ru–Ru pairs at 5.48 Å, none at 5.82 Å and half at 6.00 Å", "energy_meV_per_magnetic_atom": -0.9}, {"order": "parallel spins", "energy_meV_per_magnetic_atom": 0}]}, "structure": {"cell": {"a": 8.009, "b": 8.941, "c": 5.482, "beta": 133.36}, "sites": [["Ba", "4b", 0, 0.2383, 0], ["Ru", "2a", 0.4962, 0, 0.4972], ["O", "2a", 0.2482, 0, 0.4412], ["O", "2a", 0.3758, 0, 0.0773], ["O", "2a", 0.7207, 0, 0.9507], ["O", "2a", 0.819, 0, 0.6008], ["O", "4b", 0.003, 0.2877, 0.498], ["H", "2a", 0.8191, 0, 0.4242]], "relaxed_in": "r²SCAN", "starting_structure": "a calculated one from the Alexandria database"}, "ground_state": {"method": "r²SCAN", "program": "dft", "energy_above_hull_meV_per_atom": 29}, "notes_on_the_results": {"notes": ["By their coarse meshes of k-points, the list's energies can be several meV off.", "Spins are opposed in all of the Ru–Ru pairs at 5.48 Å and in all at 5.82 Å.", "This is the lowest state found from seven collinear starts. The list's distances and energies, per Ru, are from rougher runs with fewer k-points, on the structure relaxed from parallel spins. With the full k-points, and relaxed only where that promised a gain, this state lies 6.4 meV per Ru below parallel spins. Relaxing this order promised next to no gain, so its structure is the one to which the parallel start relaxed. The list leaves out the state without moments, which lies at +181.", "Without a U, the gap in r²SCAN of a compound with moments on an open d shell can be several times too narrow.", "The ground state leaves out spin–orbit coupling, which is strong on Ru, and can change or remove the moments, and with them the order and any gap."]}}